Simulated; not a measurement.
{"formula": "Mg2CuZn", "space_group": "Cmcm", "property": "orbital make-up of the electronic states", "method": {"name": "r²SCAN, with Löwdin's projections of the states", "program": "our DFT code", "known_error": "In our tests on 61 crystals, our DFT code and VASP agreed within 0.05 eV on a centre and 1 point on a share nine times in ten, but another choice of orbitals often changes a share by 10 to 60% of itself, and typically moves a centre by 0.1 eV, or by 0.3 for an early metal's d and 0.7 for a metal's p."}, "notes": ["Our DFT code projects the states on free atoms' orbitals, made orthogonal by Löwdin's method, and our own script averages over energy, so counts and shares are approximate.", "A shell's centre is the mean energy of the middle 80% of its filled states, over all its element's atoms, and its marks are the means around their 10% and 90% points. Its count includes its share of the bonds, so a formally empty shell has one too.", "In our tests against measurement (in arXiv:1505.05245 and arXiv:2007.11150), r²SCAN put the d states of Zn and Cd 1.6 to 3.2 eV too high.", "Energies are from the Fermi level, and states are counted down to −12 eV, or −17 for Zn 3d. A shell may have gaps between its marks, so its centre is a mean and needn't be a level. Weight in a distant band can pull a mark far out, and the centre too.", "Densities of states are of both spins, and are converged to about 5%, except beside narrow peaks and in dips. Those at the Fermi level are averaged over about 0.1 eV, so beside a steep edge they take in its tail."], "caution": "Some of these results are doubtful; see the notes after them.", "structure": {"cell": {"a": 8.124, "b": 6.636, "c": 4.902}, "sites": [["Mg", "8g", 0.1844, 0.3487, 0.25], ["Cu", "4c", 0, 0.6758, 0.25], ["Zn", "4a", 0, 0, 0]], "relaxed_in": "r²SCAN", "starting_structure": "a calculated one from the Alexandria database"}, "values": {"filled_shells": {"Cu 3d": {"electrons_per_atom": 9.8, "centre_eV": -3.43, "lower_mark_eV": -3.9, "upper_mark_eV": -2.9}, "Zn 3d": {"electrons_per_atom": 10.0, "centre_eV": -7.71, "lower_mark_eV": -8.2, "upper_mark_eV": -7.3}}, "states_at_the_fermi_level_per_eV_per_atom": 0.23, "mean_states_per_eV_per_atom_in_ranges_from_the_fermi_level": {"−1.5 to 0 eV": 0.32, "−0.3 to 0 eV": 0.23, "0 to 0.3 eV": 0.25, "0 to 1.5 eV": 0.27}, "shares_at_the_fermi_level_percent": {"Cu 3d": 4, "Zn 3d": 1, "the rest": 95}, "states_at_the_fermi_level_per_eV_per_atom_of_its_element": {"Cu 3d": 0.041, "Zn 3d": 0.005}}, "ground_state": {"method": "r²SCAN", "program": "our DFT code", "energy_above_hull_meV_per_atom": 23, "magnetic_order": "none"}, "notes_on_the_results": {"notes": ["Within 1.5 eV of the Fermi level the density of states, per eV and atom and averaged over about 0.1 eV, is highest (0.41) at −1.05 eV. Within 1.5 eV of the Fermi level it is lowest (0.23) at −0.10 eV.", "The rest of the states lies in shells that aren't named, such as most elements' outer s, or in no orbital, as between the atoms. At the Fermi level it is so large that the named shells are a poor description. Most metals' empty p shells aren't projected on, so their neighbours' counts and shares take in part of that weight."]}, "run_times": {"this_property": ["Our DFT code, r²SCAN single point with density of states (8 atoms, 7×7×7 k-mesh, 2,366-point k-mesh for the density of states): 18 s on 16 vCPUs (AMD EPYC)."]}}